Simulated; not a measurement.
{"formula": "BaTb2S4", "space_group": "Pnma", "property": "point defect", "of": {"defect": "Ba vacancy"}, "method": {"name": "r²SCAN+rVV10 supercell at one k-point, searched from several starting structures in PBEsol, corrected for its size, and set against HSE06's band edges", "program": "VASP 6.6.1, with our DFT code for the band edges and the permittivity, and pydefect 0.10.1 for the correction"}, "notes": ["Charges from +2 to −2 were calculated, in a supercell of 84 atoms whose images lie 12.1 Å apart. There, at one mean-value k-point, away from Γ, VASP relaxed 36 defect structures with PBEsol, and then, with r²SCAN+rVV10, the best at each charge that the defect held. A relaxation stops, often at its first step in the second functional, once it is predicted to gain under 4 meV more in the first or 8 meV in the second, and that gain is counted. One that runs out of steps may have up to 50 meV left. The size correction (after Kumagai and Oba) uses a static permittivity of 13.7 to 15.5 by axis.", "At a charge of 0 or above, the vacancy's holes can bond the anions around it in many ways. So further starting structures brought those anions together, or moved one towards the empty site. The most promising new structures, if any, were also relaxed in r²SCAN+rVV10, and count where it finds them clearly lower. A still lower one isn't ruled out.", "The remaining notes are on the crystal's structure and ground state.", "Tb is calculated as trivalent, with its 4f electrons held in the core, so their moment and levels are left out. Its PAW file is pslibrary's, regenerated with an added f projector that was set by agreement with VASP.", "The gap in r²SCAN+rVV10 is usually too narrow, but the 4f levels that are left out, above all Pr's and Tb's, can really lie inside a wide gap, and make the real one narrower still."], "caution": "Some of these results are doubtful; see the notes after them.", "values": {"host_band_gap_eV": 2.58, "stable_charges": [2, 0, -2], "transition_levels": [{"charges": "+2/0", "above_valence_band_eV": 0.35, "below_conduction_band_eV": 2.23}, {"charges": "0/-2", "above_valence_band_eV": 0.6, "below_conduction_band_eV": 1.97}], "formation_energy_with_fermi_level_at_valence_band_top_eV": {"+2": 1.7, "+1": 2.88, "0": 2.4, "-2": 3.6}, "formation_energy_with_fermi_level_in_mid_gap_eV": 1.03, "growth_for_these_energies": {"favours_the_defect": "most", "chemical_potentials_from_elements_at_0_K_eV": {"Ba": -5.17}, "in_equilibrium_with": ["solid TbS₂ from the Materials Project"]}, "opposite_growth": {"chemical_potentials_from_elements_at_0_K_eV": {"Ba": -1.62}, "in_equilibrium_with": ["solid BaS from the Materials Project", "solid TbS from the Materials Project"], "adds_to_formation_energy_eV": 3.55}}, "structure": {"cell": {"a": 12.22, "b": 4.044, "c": 14.525}, "sites": [["Ba", "4c", 0.2432, 0.25, 0.1614], ["Tb", "4c", 0.0697, 0.25, 0.392], ["Tb", "4c", 0.0781, 0.25, 0.8979], ["S", "4c", 0.0808, 0.25, 0.5781], ["S", "4c", 0.2916, 0.25, 0.8345], ["S", "4c", 0.3737, 0.25, 0.5229], ["S", "4c", 0.4791, 0.25, 0.2827]], "relaxed_in": "r²SCAN+rVV10", "starting_structure": "a calculated one from the Materials Project"}, "ground_state": {"method": "r²SCAN+rVV10", "program": "our DFT code", "energy_above_hull_meV_per_atom": 0, "magnetic_order_without_4f_moments": "none"}, "notes_on_the_results": {"notes": ["Aligned by the mean electrostatic potential, HSE06's valence-band top lies 0.36 eV below r²SCAN+rVV10's, and its conduction-band bottom 0.18 eV above r²SCAN+rVV10's, whose gap is 2.04 eV with the supercell's settings. The 4f electrons of Tb are held in the core, so any band edge, level or trapping that they would bring is left out. Unless it is said below, a deep level stays put while those edges move, so its depth changes by that edge's shift.", "The level (+2/0) takes more than one electron at once (negative U), and there the charge +1 lies 0.83 eV higher. The level (0/−2) takes more than one electron at once (negative U), and there the charge −1 lies 0.11 eV higher with its hole self-trapped (and its self-interaction taken out).", "At a charge of −2, its 8 nearest S (at first 3.19 to 3.38 Å away) move about 0.1 Å outwards. At a charge of 0, one S atom nearby moves 1.3 Å towards the site, and then has 1 S at 2.11 Å. At a charge of +2, one S atom nearby moves 1.9 Å towards the site, and then has 2 S at 2.10 Å.", "The following capture's numbers are only for information, and aren't settled, since one of its two states is never stable. At a charge of −1 the defect can capture an electron from the conduction-band bottom, which frees 2.09 eV. The atoms then move, by 3.7 amu^½ Å in mass-weighted distance, and give 0.52 eV to phonons, so the emission peaks at 1.57 eV. Of that relaxation, 0.15 eV is the correction for the cell's size, mostly for the ions' polarisation beyond it. The motion and its forces are only those within the cell. By the forces that set off that motion, the phonons' mean energy is 24 meV, and so the Huang–Rhys factor is 22. That makes the band 0.26 eV wide at half its height in the cold, and 0.40 eV at 300 K. The two states' parabolas cross 1.2 eV up, which is the classical barrier to capture without light. Any error in HSE06's gap passes into these energies. This capture is at the level (−1/−2), 0.49 eV above the valence-band top and 2.09 eV below the conduction-band bottom. That isn't among the levels above, since the state at a charge of −1 misses being stable by 0.11 eV where it comes nearest. In that state the hole traps itself. 44% of its orbital is on one S, with 22% in all on two more S nearby. The first S's 3 bonds to Tb, of 2.72 Å, lengthen by between 0.06 and 0.10 Å, and its bond to Ba, of 3.13 Å, lengthens by 0.06 Å.", "With the Fermi level at the valence-band top, the formation energy is 3.11 eV at a charge of −1. By these runs that charge is never stable.", "With the Fermi level less than 0.78 eV below the conduction-band bottom its energy is below zero, so it would form until it had pushed the Fermi level back.", "The level (+2/0) lies inside r²SCAN's own valence band, and would leave the gap if it moved with that edge to HSE06's. Only the nearest neighbours are listed, so longer bonds may be left out. HSE06 often makes so wide a gap too narrow, by a few tenths of an eV or, in the widest, by over 2 eV, so levels may lie further from one edge or both than is given, and one just inside the true gap may be missed. The edges' error also passes into the formation energies of charged states, and of those with a shallow or localised carrier."], "on_the_method": {"known_error": "This sort of defect wasn't checked systematically, but donors' levels deeper than 0.1 eV were 0.4 eV from measured ones on average, and anion vacancies' 0.6 eV; formation energies were 0.5 eV off for Schottky and Frenkel pairs, nearly all in halides, and a like calculation of neutral oxygen vacancies was 0.8 eV off."}}, "run_times": {"this_property": ["Our DFT code, r²SCAN single point (28 atoms, 12 k-points): 29 s on 4 vCPUs (Intel Xeon).", "Our DFT code, r²SCAN single point (28 atoms, 81 k-points): 12 s on 16 vCPUs (Intel Xeon).", "Our DFT code, r²SCAN single point with band energies (28 atoms, 12 k-points, bands at 45 k-points): 22 s on 16 vCPUs (Intel Xeon).", "Our DFT code, r²SCAN single point with band energies, 2 runs (28 atoms, bands at 4 k-points): 35 s (24 k-points) and 40 s (12 k-points) on 4 vCPUs (Intel Xeon).", "Our DFT code, HSE06 single point (28 atoms, 12 k-points): 2.6 min on 32 vCPUs (Intel Xeon).", "Our DFT code, r²SCAN DFPT Γ-point phonons, permittivity and Born charges with their ground state (28 atoms, 24 k-points, 160-point k-mesh for the field's response in a reduced basis): 34 min on 16 vCPUs (Intel Xeon).", "pydefect, finite-size charge corrections, 31 runs: 2 to 8 s each on 4 vCPUs (AMD EPYC), summing to 93 s.", "Its runs, timed or not, include those on the perfect crystal, and any on an element, but not those behind its hull of competing phases."]}}